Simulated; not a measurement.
{"formula": "YMn2AlC", "space_group": "Cmcm", "property": "magnetocrystalline anisotropy and orbital moments", "method": {"name": "r²SCAN with spin–orbit coupling, in the projected form, by second variation, summed by tetrahedra, without the spins' canting", "program": "dft", "known_error": "On 20 ferromagnetic metals in our tests, given their measured structures and orders, it had the measured easy direction for 16 and the anisotropy constant within a factor of two for 10, but another order can reverse its sign. r²SCAN has no unique form for spins that can tilt. On 60 random magnets with small cells, in the DFT code but with smearing, older PAW data and coarser k-meshes, the spin–orbit part in its multicollinear form, which we trust less, differed from the projected form's by a median of 21%, and had the other sign for 6."}, "notes": ["These values belong to the calculated collinear order, which may well not be the real one, and another order would have others.", "The anisotropy is for 0 K, and includes the dipolar energy. We haven't tested the orbital moments against measurements.", "The remaining notes are on the crystal's structure and ground state.", "r²SCAN can give a metal moments that are too large, or that the real one lacks, and can choose the wrong order."], "values": {"anisotropy_constant_MJ_per_m3": 0.32, "anisotropy_energy_meV_per_magnetic_atom": 0.076, "easy_axis": "a", "hard_axis": "b", "direction_is_clear_of_the_k_point_error": true, "orbital_moments_μB": {"spins along a": {"Y": -0.001, "Mn": 0.012, "C": -0.002}, "spins along c": {"Y": -0.003, "Mn": 0.006, "C": -0.003}}}, "structure": {"cell": {"a": 3.842, "b": 10.968, "c": 7.275}, "sites": [["Y", "4c", 0, 0.456, 0.25], ["Mn", "8f", 0, 0.1642, 0.0617], ["Al", "4c", 0, 0.7364, 0.25], ["C", "4a", 0, 0, 0]], "relaxed_in": "r²SCAN", "starting_structure": "a calculated one from the Alexandria database"}, "ground_state": {"method": "r²SCAN", "program": "dft", "energy_above_hull_meV_per_atom": 75, "magnetic_order": "antiferromagnetic"}, "notes_on_the_results": {"notes": ["In the calculated order, spins are parallel out to 2.74 Å, and opposed in all of the Mn–Mn pairs at 2.83 Å and in none at 3.71 Å. The real crystal's pattern can be another.", "Spin–orbit coupling is added to the collinear state by second variation. In r²SCAN the spin moments within atomic spheres are Y ±0.04, Mn ±2.45, Al ±0.05, C ±0.23 μB.", "The easiest direction is a. Spins along c cost 0.076 meV per magnetic atom more, and along b, the hardest, 0.177. The barrier between the first two is K = 0.316 MJ/m³, to within about 0.006 from the k-points and how they are summed.", "In meV per magnetic atom, the energy along c less that along a is made of +0.104 from spin–orbit coupling in second variation with smearing, +0.000 from removing the smearing and −0.028 from the dipolar fields between the atoms (without a sample's shape). Half the change in each element's spin–orbit energy is Y −0.023, Mn +0.126, Al −0.002, C +0.000. That splits what two elements cause together equally between them, and would add up to the first part if second order were exact.", "Orbital moments are means over a site's atoms, projected on orthogonalised (Löwdin) atomic orbitals, in second variation, and positive where parallel to the atom's spin.", "The dipolar part is summed over the spin density of the run without spin–orbit coupling. It leaves out each atom's field on itself, taking an atom to be all the points that lie nearest to it. With touching spheres as the atoms, it would be −0.015 meV per magnetic atom, in place of −0.028.", "In its projected form, r²SCAN sees the spin density only along the direction that is being tested, so a tilt of the spins away from that direction has no exchange field. Symmetry lets the spins cant when they lie along some of these directions. The projected form leaves out the energy of that canting, which can exceed the whole anisotropy, and reverse its sign.", "The finest k-mesh has 1,440 points. The directions' energies are summed on it by tetrahedra, which have no smearing but converge more slowly with the k-mesh. The density, the spin and orbital moments and the elements' shares have a Gaussian smearing of 0.1 eV. The PAW data and the cutoff, of 528 eV, are the defaults of the DFT code."]}, "run_times": {"this_property": ["r²SCAN single point (20 atoms, 180 k-points, spin-polarised): 39 s on 8 vCPUs (Intel Xeon).", "NumPy and SciPy, dipolar sum over the spin density: 12 s on 8 vCPUs (Intel Xeon).", "r²SCAN single point with force-theorem magnetic anisotropy, continued from the converged state (20 atoms, 180 k-points, 1,440-point k-mesh for the non-self-consistent bands, spin-polarised): 14 min on 8 vCPUs (Intel Xeon).", "Together these used 2.0 vCPU-hours."]}}